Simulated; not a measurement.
{"what": "Modifying a surface, as before an etch: added N, on bare Al(111)", "coverage": "1 N atom in the cell, which is 1.2 per nm², or 1/12 for each (1×1) cell of the unreconstructed face", "series": "The coverage changes, through 1, 3, 4, 6, 9 and 12 in the cell.", "method": "Plane-wave PAW DFT in our DFT code, with a smooth cutoff centred on 570 eV, a shifted 4×4 mesh, a dipole correction, and Gaussian smearing of 0.2 eV, extrapolated to zero. Slabs and gases were relaxed in r²SCAN+rVV10. RPBE and rev-vdW-DF2 are single points on the r²SCAN+rVV10 structures and lattice, and of those only rev-vdW-DF2 has dispersion. The cell keeps the untreated lattice, so a modified layer can be strained. Energies have no zero-point, thermal or spin–orbit terms, and none is a barrier. Each slab's energy had a search for lower electronic states, spin-polarised ones included. Each gas is the lowest of a few shapes, in each functional's own lowest spin, which needn't be the measured ground state.", "starting_surface": "Al₆₀, over 82.7 Å². The slab was cut from the bulk crystal, with 5 atomic layers. The lowest 2 are held at the bulk's places.", "search": "Basin hopping with short anneals, on the learned potentials PET-MAD-XS and PET-MAD-S (1.6), which have no spin, tried 6,172 structures, with the added atoms on the surface, in its bonds and beneath it. The lowest structures with other added elements were also tried here, first on a learned potential. The surface's own atoms could move, but none was added or lost. A structure didn't count if a molecule had come off, if two like added atoms had bonded, if one lay among the held atoms, or if it stood over 6 Å above the starting top. DFT calculated 4 of them and relaxed 4, with PET-MAD-S choosing the optimiser's steps. DFT ranked them without spin, apart from the few that had a search for lower states. The lowest in this cell needn't be the real surface's form, nor one that it can reach.", "known_errors": "This kind's check against measurements passed for structures, and missed for energies and levels. In r²SCAN+rVV10, 25 bond lengths of adatoms on metals, Si and Ge were off by a mean 1.3% (0.03 Å), and the commonest site was right in all 30 layers, though for I on Ni(100) the lowest structure was a rebuilt one, and not the measured overlayer. It overbound H, O, Cl and I on metals by a mean 12% of the bond to the free atom (0.41 eV in 14 cases, against a mark of 8%), and by 28% in the four with a halogen. On those 14, rev-vdW-DF2 erred by 12% and RPBE by 5%. They take the lowest calculated coverage, which can be below the measured one. In r²SCAN+rVV10, eight changes of a work function, ionisation energy or electron affinity were off by a mean 38% (0.51 eV, against a mark of 25%), and 11 of 12 measured signs were right. The largest error was 87% (2.6 eV), for O on diamond, where the search found a rebuilt layer that the real surface needn't have. Against nine measured enthalpies of reactions among main-group gases, the bare electronic energies were off by a mean 2% (0.16 eV) in r²SCAN+rVV10, 8% in RPBE, 5% in rev-vdW-DF2 and 2% in HSE06. Against four of tungsten's fluorides, which also lack spin–orbit coupling, r²SCAN+rVV10 overbound by a mean 7% (0.9 eV). Removal energies haven't been checked against measurements, and aren't etch rates. They can jump by several eV between coverages, with how well the hole heals. Of about 1,600 whose remaining atoms another calculation also reached, a fifth were over 10% lower with the rest in its lowest known form. RPBE's removal energies can be far below the others'. In one test each on Si, TiN and HfO₂, relaxing the slabs in RPBE at its own volume raised them by 1, 5 and 19% (up to 0.65 eV), which closed under a fifth of that difference. A second search, twice as hard and from another seed, ended over 0.05 eV a cell above or below the first in 3 of 78 plain overlayers, and in 33 of 76 rebuilt layers. Those 33 differed by a median 3% of the mean reaction energy (0.04 eV), and four by over 10%. On the same structures and one k-point, VASP differed from our DFT code by a mean 0.7% in both 173 reaction energies (0.01 eV) and 100 removal energies (0.03 eV). Lower structures can still have been missed. A rebuilt layer's shift of levels depends on the structure that its search ended in, which all the methods share. In 76 such layers a second search moved it by a mean 22% (0.24 eV) in r²SCAN+rVV10, and by up to 2 eV, with a change of sign. It moved 78 plain overlayers' shifts by a mean 4%, and seven of those by 0.05 to 0.5 eV.", "lowest_structure_in_r²SCAN+rVV10": "Back bonds broken in the cell: 2. Added atoms that lie beneath a neighbour: 0. A structure with no broken back bond, and no added atom beneath a neighbour, is within 0.01 eV for each added atom, which is too near to rank.", "reaction_energies_eV (negative is downhill)": [{"reaction": "1/2 N₂(g) → N(surface)", "mean_from_the_starting_surface": {"r²SCAN+rVV10": -1.41, "RPBE": -0.58, "rev-vdW-DF2": -1.25}, "methods_on_its_sign": "they agree"}, {"reaction": "N(g) → N(surface)", "mean_from_the_starting_surface": {"r²SCAN+rVV10": -6.2, "RPBE": -5.64, "rev-vdW-DF2": -6.4}, "methods_on_its_sign": "they agree"}, {"reaction": "NH₃(g) → N(surface) + 3/2 H₂(g)", "mean_from_the_starting_surface": {"r²SCAN+rVV10": -0.42, "RPBE": 0.23, "rev-vdW-DF2": -0.4}, "methods_on_its_sign": "they disagree, though the two with dispersion agree"}], "taking_off_an_atom": {"about": "The energy to take one atom of the surface into the gas, alone or with ligands from within 5 Å. PET-MAD-S ranked up to 12 unlike atoms that have enough within that reach, mostly with only their own and the nearest others, and DFT relaxed what the easiest of those left behind. That had no further search, so each value is an upper bound on its reaction's energy in this cell. A lone atom was taken from a modified site. Bonds and moves are net changes, since a like atom can drop into the hole. Only these products were tried.", "from_this_surface": [{"leaves_as": "Al(g)", "its_unpaired_electrons_in_r²SCAN+rVV10": 1, "energy_eV": {"r²SCAN+rVV10": 4.63, "RPBE": 3.79, "rev-vdW-DF2": 3.94}, "methods_on_the_sign": "they agree", "bonds_cut": {"Al–Al": 7, "Al–N": 1}, "net_bonds_gained_by_the_rest": {"Al–N": 1, "Al–Al": -2}, "atoms_tried": 2, "largest_move_of_the_rest_Å": 0.94}], "from_the_starting_surface": [{"leaves_as": "Al(g)", "its_unpaired_electrons_in_r²SCAN+rVV10": 1, "energy_eV": {"r²SCAN+rVV10": 4.39, "RPBE": 3.73, "rev-vdW-DF2": 3.83}, "methods_on_the_sign": "they agree", "bonds_cut": {"Al–Al": 9}, "atoms_tried": 1, "largest_move_of_the_rest_Å": 0.04}]}, "the_modified_layer": {"about": "All in r²SCAN+rVV10, as means over each group. For the surface's own atoms, two numbers are the values before and after the modification. Bonds are judged by distance. A back bond joins two of the starting surface's atoms, other than H and terminal groups, and counts as broken once it's 25% longer or another atom has gone into it. ICOHP (more negative for a stronger covalent bond, and not a bond energy) and the bond order ICOBI come from our DFT code's own, still provisional projection, and compare only between bonds of the same elements. Bader's charges are left out where their basins are in doubt. Löwdin's depend on the projection, and show only trends.", "added_atoms": [{"atoms": "1 N, bonded to 4 Al", "height_over_those_Å": 0.46, "Bader_charge_e": -2.57, "Löwdin_charge_e": -0.99, "N–Al": {"length_Å": 1.903, "range_Å": [1.85, 2.06], "ICOHP_eV": -5.14, "ICOBI": 0.57}}], "lowest_and_highest_added_atom_over_the_starting_top_Å": [-0.1, -0.1], "mean_distance_to_the_nearest_like_added_atom_Å": {"N": 9.77}, "the_surface's_atoms": [{"atoms": "4 Al, bonded to 1 N of the added atoms", "rise_Å": 0.03, "Bader_charge_e": [null, 0.63], "change_of_Löwdin_charge_e": 0.3, "back_bonds_an_atom": {"before": 9.8, "kept": 8.8, "broken": 1.0}, "kept_back_bonds": {"to": "Al", "length_Å": [2.835, 2.844], "ICOHP_eV": [-1.83, -1.72], "ICOBI": [0.275, 0.243]}}], "broken_back_bonds_in_the_cell": 2}, "levels_eV": {"work_function_before_and_after": {"r²SCAN+rVV10": [4.19, 4.05], "RPBE": [4.02, 3.89], "rev-vdW-DF2": [4.24, 4.13]}, "its_change": {"r²SCAN+rVV10": -0.13, "RPBE": -0.13, "rev-vdW-DF2": -0.11}}, "other_structures": {"others_that_r²SCAN+rVV10_relaxed_to_within_0.01_to_0.2_eV_a_cell": 2, "some_with_other_sites_or_bonds (which needn't be the next lowest)": [{"r²SCAN+rVV10_energy_above_this_one_eV_a_cell": 0.01, "added_atoms": "1 N bonded to 3 Al, in an fcc hollow. Broken bonds of the surface's own: 0."}]}, "structure": {"about": "Relaxed in r²SCAN+rVV10, in Cartesian Å, and without its 36 deepest atoms.", "cell": [[9.77, 0.0, 0.0], [-4.885, 8.461, 0.0], [0.0, 0.0, 29.0]], "added": ["N 3.27 2.84 11.20"], "others": ["Al -3.22 5.62 11.30", "Al 4.04 7.07 11.30", "Al 8.94 1.36 11.30", "Al -0.85 7.02 11.30", "Al -0.80 4.25 11.30", "Al 6.53 0.02 11.30", "Al -3.32 8.36 11.27", "Al 4.19 4.44 11.27", "Al 1.42 2.78 11.27", "Al 4.14 1.21 11.27", "Al 6.64 2.83 11.26", "Al 1.57 5.75 11.26", "Al 3.26 2.82 9.14", "Al -1.63 5.63 8.93", "Al 3.25 8.45 8.93", "Al -1.62 2.81 8.93", "Al 0.80 7.05 8.93", "Al 5.69 7.04 8.93", "Al 0.80 4.22 8.93", "Al 5.70 1.40 8.93", "Al -1.64 8.44 8.92", "Al 0.80 1.40 8.92", "Al 3.26 5.66 8.92", "Al 5.71 4.24 8.92"]}, "run_times": ["r²SCAN+rVV10 relaxation of the starting surface in our DFT code, with other functionals' single points (60 atoms): 284 s on 16 vCPUs (AMD EPYC).", "r²SCAN+rVV10 relaxations of a gas in our DFT code, with other functionals' single points, 5 runs (1 to 4 atoms): 29 to 1,029 s each on 8 vCPUs (AMD EPYC, Intel Xeon).", "relaxations with the treatment undone, on the learned potential PET-MAD-S (1.6): 17 s on 32 vCPUs (Intel Xeon).", "r²SCAN+rVV10 relaxations of the surfaces that products leave behind, in our DFT code, with other functionals' single points, 2 runs (59 to 60 atoms): 225 to 237 s each on 32 vCPUs (AMD EPYC, Intel Xeon).", "basin hopping on the learned potentials PET-MAD-XS and PET-MAD-S (1.6), 2 runs (61 atoms): 627 to 982 s each on 16 vCPUs (AMD EPYC).", "r²SCAN+rVV10 relaxations of a coverage's candidates in our DFT code, with other functionals' single points (61 atoms): 863 s on 32 vCPUs (AMD EPYC 9755).", "relaxations with a learned potential, and not DFT (61 atoms): 1 s on one shared H100."]}